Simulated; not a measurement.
{"step": "Si–H + H′₂ → Si–H′ + HH′", "site": "a dangling bond on Si, backed by three O", "place": "2.6 Å into the amorphous SiO₂ from interface 1, Si(001) under SiO₂", "stack": "SiO₂ on Si(001) (model 2)", "series": ["a molecule that takes the H off one passivated site (at H141, a dangling bond on Si, backed by three O) in a stack of SiO₂ on Si(001) (model 2), by the molecule", "the step X–H + H′₂ → X–H′ + HH′ (X is the site's own atom), at the dangling bonds in a stack of SiO₂ on Si(001) (model 2)"], "model": "The clean cell has 257 atoms and is 12.2 × 12.2 Å in the plane. It repeats 18 Å of Si and 12 Å of amorphous SiO₂, with no vacuum. In the plane the Si has r²SCAN's lattice constant (a = 5.444 Å). The film is one small, fully bonded network of about 2.2 g/cm³, which stands in for the glass. The channel's atoms with one, two and three bonds to O number 5, 4 and 3 at interface 1, and 3, 4 and 5 at interface 2. The cell is one of 48 networks that were annealed by switching bonds under a model of springs, with six H atoms on chosen sorts of site. The learned potential PET-MAD relaxed the lowest, and r²SCAN chose among eight for a low energy, a clean gap, a small field in the channel and a usual density. The cell was aged until 47 anneals and pushes with PET-MAD proposed nothing that r²SCAN put 0.01 eV lower. r²SCAN then relaxed its atoms and its period. A real interface has many local structures, and this is only one.", "method": "Plane-wave PAW DFT in our DFT code, with waves that fade out about a cutoff of 510 eV and end at 561, the one k-point (¼, ¼, ¼) and 0.01 eV of Gaussian smearing. A model of springs sketched routes for this step, with its possible partners and the sides from which they meet. A learned potential followed those, and proposed 2 routes. The meta-GGA r²SCAN took a single point at each one's top, and relaxed the ends of each, with all atoms free in a fixed lattice. It ran a climbing-image nudged elastic band of five inner images on 2 of them, and the one with about the lowest top is given, with a preference for the named bonds and for low ends. The screened hybrid HSE06 then relaxed that route's ends and band again. The values in the double range-separated hybrid HISS are single points on HSE06's structures. The values in r²SCAN+rVV10 and the GGA RPBE are single points on r²SCAN's structures. The periodic images of each stage's fitted dipole are removed by this study's own model of layered dielectrics. Every functional's start, top and end were solved with a search for lower electronic states. This is one step at one site of one model, and another mechanism can be lower. The energies have no vibrations, tunnelling or temperature.", "known_errors": "Against 10 measured activation energies of H₂'s reaction with dangling bonds and of the H's loss, with zero-point terms, HSE06 was 0.35 eV off on average (16% of their size). That missed our marks, but beat predicting no change between like cases. The others' mean misses were: HISS 0.36 eV (17%), r²SCAN 0.39 eV (18%). At the Si and Ge of a channel, its barriers counted from H₂ in the gas were on average 0.33 eV too low (21%), and its energies to free an H atom 0.48 eV too high (18%). Some of the measured barriers count from H₂ dissolved in the oxide, which could move that first error by 0.1 eV (6%) either way. Those are all in Si, SiGe, SiC or SiO₂, and no other material's, passivant's or step's energy was checked. In 162 cases drawn at random, a wider search from another seed found a top over 0.1 eV lower in r²SCAN for 11, by up to 1.05 eV (65% of its barrier). In 124 cases, VASP's r²SCAN barrier on the same structures differed by 0.01 eV on average (0.9%).", "conventions": "The reaction energy is the end's less the start's. Each is this route's own local minimum, with the reactants or the products side by side, and their lowest form can lie well under it. Atoms keep their numbers in the clean stack, but for added ones and the site's own H, which follow those, and z runs across the layers. Each near atom is given in one periodic image, so a bond may cross the cell's edge. An IAO charge is an atom's charge in our DFT code's intrinsic atomic orbitals.", "bonds_in_HSE06": {"broken": ["Si140–H258", "H259–H260"], "formed": ["Si140–H259", "H258–H260"]}, "barrier_eV": {"HSE06": 2.79, "HISS": 2.91, "r²SCAN": 2.74, "r²SCAN+rVV10": 2.73, "RPBE": 2.89}, "reverse_barrier_eV": {"HSE06": 2.74, "HISS": 2.87, "r²SCAN": 2.71, "r²SCAN+rVV10": 2.71, "RPBE": 2.75}, "reaction_energy_eV": {"HSE06": 0.06, "HISS": 0.04, "r²SCAN": 0.03, "r²SCAN+rVV10": 0.02, "RPBE": 0.14}, "eV over the neutral passivated site alone and H₂ in the gas": {"start": {"HSE06": 0.01, "HISS": 0.0, "r²SCAN": -0.03, "r²SCAN+rVV10": -0.12, "RPBE": 0.1}, "top": {"HSE06": 2.8, "HISS": 2.91, "r²SCAN": 2.71, "r²SCAN+rVV10": 2.61, "RPBE": 2.99}, "end": {"HSE06": 0.06, "HISS": 0.04, "r²SCAN": 0.0, "r²SCAN+rVV10": -0.1, "RPBE": 0.24}}, "agreement_of_the_functionals": {"spread_of_the_barrier": "0.18 eV, or 6% of HSE06's barrier", "all_give_the_reaction_energy_one_sign": true}, "paths": {"HSE06": {"distance_along_it_angstrom": [0.0, 0.53, 2.96, 5.46, 7.66, 10.68, 12.71], "uncorrected_energy_eV": [0.0, 0.02, 0.1, 2.79, 0.84, 0.29, 0.06], "lengths_angstrom": {"Si140–H258": [1.46, 1.46, 1.46, 1.71, 2.4, 2.88, 4.29], "Si140–H259": [4.73, 4.59, 3.06, 1.65, 1.46, 1.46, 1.46], "H258–H260": [4.37, 4.35, 2.69, 1.01, 0.74, 0.74, 0.74], "H259–H260": [0.74, 0.74, 0.74, 1.13, 1.94, 2.98, 3.88]}}, "r²SCAN": {"distance_along_it_angstrom": [0.0, 2.53, 5.54, 7.36, 9.63, 12.52, 13.58], "uncorrected_energy_eV": [0.0, 0.07, 2.74, 0.9, 0.68, 0.05, 0.03], "lengths_angstrom": {"Si140–H258": [1.46, 1.47, 1.71, 2.41, 2.44, 3.41, 4.14], "Si140–H259": [4.81, 3.26, 1.65, 1.46, 1.46, 1.46, 1.46], "H258–H260": [4.5, 2.98, 1.01, 0.74, 0.74, 0.74, 0.74], "H259–H260": [0.74, 0.74, 1.13, 1.99, 2.24, 3.9, 3.77]}}}, "hydrogen's_vibrations_in_r²SCAN": {"moving_atoms_with_all_others_held": ["H258", "H259", "H260"], "harmonic_modes_per_cm": {"start": [94, 142, 188, 204, 231, 820, 835, 2287, 4407], "top": ["1342i", 296, 744, 798, 1280, 1355, 1706, 1993, 2103], "end": [138, 191, 245, 309, 351, 821, 835, 2285, 4429]}, "zero_point_energy_to_add_eV": {"barrier": {"H": 0.066, "D": 0.047}, "reverse_barrier": {"H": 0.042, "D": 0.029}, "reaction_energy": {"H": 0.025, "D": 0.017}}}, "rates": {"about": "Estimates as (kT/h) exp(−barrier/kT), with any zero-point term above, and with no entropy or tunnelling. They are for atoms that already lie as at that end, so the supply of a reactant isn't in them. A barrier under 0.15 eV has none, nor has a path with no top between its ends, or an end that is held or that lies over a dip. The isotope ratio is from the harmonic partition functions of the modes above. An error of 0.1 eV is a factor of 18 at 125 °C, and of 6 at 400 °C.", "forward at 125 °C": {"log10_per_second": {"HSE06": -23.2, "HISS": -24.8, "r²SCAN": -22.6, "r²SCAN+rVV10": -22.5, "RPBE": -24.5}, "spread_in_decades": 2.3, "rate_over_that_with_D_for_every_moving_H": 1.6}, "forward at 400 °C": {"log10_per_second": {"HSE06": -8.2, "HISS": -9.1, "r²SCAN": -7.9, "r²SCAN+rVV10": -7.8, "RPBE": -9.0}, "spread_in_decades": 1.3, "rate_over_that_with_D_for_every_moving_H": 1.8}, "reverse at 125 °C": {"log10_per_second": {"HSE06": -22.3, "HISS": -23.9, "r²SCAN": -21.9, "r²SCAN+rVV10": -21.9, "RPBE": -22.4}, "spread_in_decades": 2.0, "rate_over_that_with_D_for_every_moving_H": 1.7}, "reverse at 400 °C": {"log10_per_second": {"HSE06": -7.7, "HISS": -8.7, "r²SCAN": -7.5, "r²SCAN+rVV10": -7.5, "RPBE": -7.8}, "spread_in_decades": 1.2, "rate_over_that_with_D_for_every_moving_H": 1.9}}, "electrons_in_HSE06": {"gap of Si, eV": 1.13, "start": {"iao_charges": {"H258": -0.18, "H259": -0.01, "H260": 0.01, "Si140": 1.57}}, "top": {"iao_charges": {"H258": -0.13, "H259": -0.18, "H260": 0.14, "Si140": 1.58}}, "end": {"iao_charges": {"H258": -0.01, "H259": -0.18, "H260": 0.01, "Si140": 1.57}}}, "ends_in_HSE06": {"start": [{"atom": "H258", "bonds_angstrom": {"Si140": 1.464}}, {"atom": "H259", "bonds_angstrom": {"H260": 0.744}}, {"atom": "H260", "bonds_angstrom": {"H259": 0.744}}, {"atom": "Si140", "bonds_angstrom": {"H258": 1.464, "O244": 1.609, "O224": 1.613, "O200": 1.62}, "bond_angles_degrees": [106.7, 107.6, 109.0, 109.9, 111.2, 112.4]}], "end": [{"atom": "H258", "bonds_angstrom": {"H260": 0.743}}, {"atom": "H259", "bonds_angstrom": {"Si140": 1.464}}, {"atom": "H260", "bonds_angstrom": {"H258": 0.743}}, {"atom": "Si140", "bonds_angstrom": {"H259": 1.464, "O244": 1.608, "O224": 1.614, "O200": 1.62}, "bond_angles_degrees": [106.7, 107.5, 109.0, 109.9, 111.4, 112.3]}]}, "near_atoms_in_HSE06_angstrom": {"start": {"H260": [0.24, -3.78, 0.5], "H258": [-0.06, 0.54, -0.04], "H259": [0.92, -3.67, 0.21], "Si140": [0.12, 0.68, -1.49], "O244": [-0.94, -0.26, -2.26], "O250": [0.2, -1.32, 2.3], "O200": [1.64, 0.27, -1.87], "O224": [-0.1, 2.19, -2.0], "O245": [-2.29, -0.57, 2.12], "O204": [-0.67, 2.09, 2.33], "O240": [2.7, -1.22, 1.31], "O194": [1.65, 0.75, 2.72], "O197": [-3.46, -0.26, -0.27], "H134": [-0.95, -2.73, -1.96], "O192": [-3.02, 1.78, 1.24], "Si167": [-1.89, 2.86, 1.58], "O210": [-1.42, 3.62, 0.23], "Si146": [-1.99, -0.35, -3.5], "Si157": [2.5, -0.3, -3.12], "Si161": [0.91, 3.42, -2.28], "O189": [2.33, 3.1, -1.58], "O203": [-1.68, -3.08, 2.47], "O220": [-3.47, -0.59, -2.88], "Si162": [-4.35, -0.7, -1.53], "O225": [2.99, -3.3, -1.55], "O209": [-2.0, 1.06, -4.27], "O215": [0.83, -4.09, -3.09], "O216": [0.24, 5.41, 1.07], "O219": [-5.67, 0.23, -1.7], "O246": [-1.69, -5.98, -0.59], "O255": [-2.69, 3.56, -4.47], "O179": [-3.12, 5.16, -2.44], "Si122": [-3.73, 4.62, -3.84], "O221": [-5.1, 3.83, -3.51]}, "top, those over 0.1 Å from the start": {"H260": [0.0, 0.0, 0.0], "H258": [-0.39, 0.93, 0.07], "H259": [0.47, -0.83, -0.59], "Si140": [0.18, 0.52, -1.49], "O200": [1.73, 0.46, -1.99], "O224": [-0.09, 2.1, -1.83], "Si161": [0.87, 3.33, -2.21]}, "end, those over 0.1 Å from the start": {"H260": [-3.1, 2.42, -1.56], "H258": [-3.83, 2.34, -1.69], "H259": [-0.06, 0.54, -0.05]}}, "other_routes_in_r²SCAN": ["Its top lies 0.00 eV over the given one's."], "run_times": ["r²SCAN relaxation in our DFT code (257 atoms): 65 s on 16 vCPUs (AMD EPYC).", "r²SCAN single point with a search for lower states in our DFT code, 4 runs (257 to 259 atoms): 108 to 118 s each on 16 vCPUs (AMD EPYC).", "sketches of the reaction's routes from a model of springs: 3 s on 2 vCPUs (AMD EPYC).", "searches for saddles and their ends with a learned potential, and not DFT (259 atoms): 124 s on one shared H100.", "r²SCAN single point in our DFT code, 2 runs (259 atoms): 45 to 51 s each on 16 vCPUs (AMD EPYC, Intel Xeon).", "r²SCAN relaxation of a reaction's end in our DFT code, 4 runs (259 atoms): 95 to 229 s each on 16 vCPUs (AMD EPYC, Intel Xeon).", "r²SCAN elastic band in our DFT code, 2 runs (259 atoms): 995 to 1,755 s each on 16 vCPUs (AMD EPYC).", "HSE06 relaxation in our DFT code (257 atoms): 22 s on one H200.", "HSE06 single point with a search for lower states in our DFT code (257 atoms): 37 s on one H200.", "HSE06 relaxation of a reaction's end in our DFT code, 2 runs (259 atoms): 391 to 601 s each on 16 vCPUs (AMD EPYC, Intel Xeon).", "HSE06 elastic band in our DFT code (259 atoms): 6,632 s on 32 vCPUs (AMD EPYC 9755).", "HSE06 single point with a search for lower states in our DFT code (259 atoms): 35 s on one H100.", "HSE06 single point with a search for lower states in our DFT code, 2 runs (259 atoms): 586 to 1,378 s each on 32 vCPUs (AMD EPYC, AMD EPYC 9755).", "HISS single point with a search for lower states in our DFT code (259 atoms): 49 s on one H100.", "HISS single point with a search for lower states in our DFT code (257 atoms): 46 s on one H200.", "HISS single point with a search for lower states in our DFT code, 2 runs (259 atoms): 1,191 to 1,438 s each on 32 vCPUs (AMD EPYC 9755).", "RPBE single point with a search for lower states in our DFT code, 4 runs (257 to 259 atoms): 83 to 165 s each on 16 vCPUs (AMD EPYC, Intel Xeon).", "r²SCAN+rVV10 single point with a search for lower states in our DFT code, 4 runs (257 to 259 atoms): 105 to 173 s each on 16 vCPUs (AMD EPYC, Intel Xeon).", "r²SCAN displacements of hydrogen in our DFT code, 3 runs (259 atoms): 360 to 861 s each on 16 vCPUs (AMD EPYC, Intel Xeon)."]}